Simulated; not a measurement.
{"formula": "TbMnSi", "space_group": "Pnma", "property": "relaxed structure and formation energy", "method": {"name": "r²SCAN", "program": "our DFT code", "known_error": "On magnetic metals in our tests, it missed measured formation enthalpies by 0.08 eV per atom and volumes by 2% on average. Its competing phases and elements may have used any of our builds. Put on one zero, their energies agreed within 0.13 meV per atom in nine of ten, but about one magnetic run in fifty ended in another state."}, "notes": ["A learned potential took the relaxation's first steps, and DFT finished it. No distortion of lower symmetry was looked for, except any that an order of spins or orbitals brings, so the crystal may be unstable against one.", "The hull is built from a list of measured and predicted phases of these elements, in the same method. Most of those were relaxed by a learned potential and then loosely by DFT, which in a few left the potential's cell as it was.", "The states at the Fermi level are averaged over about 0.1 eV.", "Tb is calculated as trivalent, with its 4f electrons held in the core, so their moment and levels are left out. Its PAW file is pslibrary's, regenerated with an added f projector that was set by agreement with VASP.", "Holding 4f in the core leaves false steps in formation energy from one lanthanide to the next. The energy above the hull mostly cancels these steps. A frozen 4f shell overstates the lanthanides' contraction.", "r²SCAN can give a metal moments that are too large, or that the real one lacks, and can choose the wrong order.", "r²SCAN's large moments on Mn made several metals' volumes over 5% too large in our tests."], "caution": "Some of these results are doubtful; see the notes after them.", "values": {"formation_energy_eV_per_atom": -0.661, "band_gap_eV": 0.0, "states_at_fermi_level_per_eV_per_atom": 0.7, "unenhanced_sommerfeld_coefficient_mJ_per_K2_per_mol_of_atoms": 1.66, "density_g_per_cm3": 6.96, "volume_Å3_per_atom": 19.23, "magnetic_order_without_4f_moments": "antiferromagnetic", "kind_of_order_is_decided_in_this_method": true, "net_moment_without_4f_moments_μB_per_formula_unit": 0.0, "dimensions_of_bonding": 3, "is_polar": false, "nearest_neighbours_Å": {"Mn–Si": 2.55, "Tb–Si": 2.99}, "neighbours": {"Tb": "5 Si (4 at 2.99 and 1 at 3.00 Å), 6 Mn at 3.10 to 3.29 Å and 4 Tb (2 at 3.60 and 2 at 3.65 Å)", "Mn": "4 Si (2 at 2.55, 1 at 2.59 and 1 at 2.75 Å), 2 Mn at 3.07 Å and 6 Tb at 3.10 to 3.29 Å", "Si": "4 Mn (2 at 2.55, 1 at 2.59 and 1 at 2.75 Å) and 5 Tb (4 at 2.99 and 1 at 3.00 Å)"}, "lowest_mixture_of_other_formulas": [{"formula": "Tb3Mn2Si3", "space_group": "Cmcm", "share_of_atoms": 0.889, "formation_energy_eV_per_atom": -0.741, "structure_is_by_analogy": true}, {"formula": "Mn", "share_of_atoms": 0.111}], "energy_above_that_mixture_meV_per_atom": -2}, "measured": ["Measured at an unlisted temperature: a = 6.992 Å, b = 4.086 Å and c = 7.974 Å (Ijjaali et al., Journal of Alloys and Compounds 292, 4, 1999; COD 1521204). The relaxed volume is 1.3% larger. In the measured cell, the relaxed fractional coordinates put every atom within 0.05 Å of its measured place.", "The measured ordered moment of its Mn atoms is 3.3 μB, at 2 K, by neutron diffraction, on a powder (Welter et al., Journal of Magnetism and Magnetic Materials, 1999).", "The measured ordered moment of its Tb atoms is 8.63 μB, at 2 K, by neutron diffraction, on a powder (Welter et al., Journal of Magnetism and Magnetic Materials, 1999). The calculation holds the 4f electrons of Tb in the core, and so leaves out their moments. The order that was measured isn't listed here, so this moment says nothing for or against the calculated order.", "The measured Néel temperature of its Mn atoms is 410 K, by susceptibility and neutron diffraction, on a powder (Welter et al., Journal of Magnetism and Magnetic Materials, 1999).", "An ordered moment that is measured by neutrons includes the orbital part, and in an antiferromagnet is lowered by zero-point fluctuations of the spins, while a calculated one is the spin within a sphere.", "Measured: volume 18.98 Å³/atom (diffraction)."], "structure": {"cell": {"a": 7.005, "b": 4.141, "c": 7.955}, "sites": [["Tb", "4c", 0.0164, 0.25, 0.1846], ["Mn", "4c", 0.1457, 0.25, 0.5624], ["Si", "4c", 0.2805, 0.25, 0.8874]], "relaxed_in": "r²SCAN", "before_relaxation": {"source": "a measured one from the Crystallography Open Database", "space_group": "Pnma", "cell": {"a": 6.992, "b": 4.086, "c": 7.974}, "sites": [["Tb", "4c", 0.0194, 0.25, 0.1809], ["Mn", "4c", 0.1421, 0.25, 0.5589], ["Si", "4c", 0.2775, 0.25, 0.8826]]}}, "notes_on_the_results": {"notes": ["The formation energy is relative to hcp Tb (taken without spin, though weak 5d moments would lower that metal by about 20 meV per atom in r²SCAN with 4f frozen), antiferromagnetic δ-Mn (lower in r²SCAN than its usual form) and diamond Si.", "Learned potentials relaxed some other structures of this formula and put them higher, and DFT didn't calculate them, so one may still be lower. The nearest is in space group P4/nmm, and is estimated to lie about 35 meV per atom higher.", "The relaxed crystal is itself among the listed phases, one from the Materials Project, and the Materials Project or the COD lists a sample in its space group."]}, "run_times": {"relaxation_and_ground_state": ["The learned potential PET-OMat, first guess at the structure, which DFT may not use (12 atoms): 10 s on 4 vCPUs (Intel Xeon).", "Our DFT code, r²SCAN single point (12 atoms, 54 k-points, spin-polarised): 18 s on 4 vCPUs (AMD EPYC).", "Our DFT code, r²SCAN single point, 15 runs (spin-polarised): from 10 s (12 atoms, 180 k-points, light settings) to 36 s (24 atoms, 90 k-points, light settings) on 16 vCPUs (AMD EPYC), summing to 4.8 min.", "Our DFT code, r²SCAN relaxation, 2 runs (12 atoms, spin-polarised): 23 s (168 k-points, 5 steps) and 28 s (200 k-points, 8 steps) on 16 vCPUs (AMD EPYC).", "Our DFT code, r²SCAN single point with band energies (12 atoms, 400 k-points, bands at 184 k-points, spin-polarised): 43 s on 16 vCPUs (AMD EPYC).", "Together these used 1.7 vCPU-hours."]}}